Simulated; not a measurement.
{"formula": "BaO", "space_group": "P6_3/mmc", "property": "infrared spectrum", "method": {"name": "r²SCAN+rVV10, from the harmonic vibrations at Γ and the Born charges, with the response to a field in r²SCAN", "program": "dft", "known_error": "In our tests of r²SCAN on 200 measured infrared and Raman lines of 41 crystals, half of the frequencies were within 1.6% and nine in ten within 7%, soft ones worst, but no intensity was compared with a measurement."}, "notes": ["Only a few kinds of bond are examined in naming a mode's motion, so it may also stretch others.", "The lines are at their harmonic, transverse frequencies. Stability away from Γ wasn't calculated. Intensities are areas, averaged over directions and for a mole of the formula as it's written. A relative one has the largest as 100, and is null where symmetry forbids the line. Brackets give the direction of the field that is absorbed. Only the main shares of the kinetic energy are given.", "The remaining notes are on the crystal's structure and ground state.", "The gap in r²SCAN+rVV10 is typically 20 to 30% too narrow, by our tests."], "values": {"infrared_active_lines": 2, "strongest_line_cm-1": 259, "its_intensity_km_per_mol": 799, "total_intensity_km_per_mol": 1256, "highest_polar_longitudinal_frequency_cm-1": 431, "lines": [{"frequency_cm-1": 76, "symmetry": "E2g", "relative_intensity": null, "raman_active": true, "kinetic_energy": "Ba 90%"}, {"frequency_cm-1": 123, "symmetry": "A2u (∥ c)", "relative_intensity": 57, "raman_active": false, "kinetic_energy": "O 90%", "motion": "stretches Ba–O"}, {"frequency_cm-1": 134, "symmetry": "B1g", "relative_intensity": null, "raman_active": false, "kinetic_energy": "Ba 98%"}, {"frequency_cm-1": 165, "symmetry": "B1g", "relative_intensity": null, "raman_active": false, "kinetic_energy": "O 98%", "motion": "stretches Ba–O"}, {"frequency_cm-1": 248, "symmetry": "E2g", "relative_intensity": null, "raman_active": true, "kinetic_energy": "O 90%", "motion": "stretches Ba–O"}, {"frequency_cm-1": 259, "symmetry": "E1u (⊥ c)", "relative_intensity": 100, "raman_active": false, "kinetic_energy": "O 90%", "motion": "stretches Ba–O"}]}, "measured": ["Measured on BaO (rock salt, Fm-3m): zone-centre LO phonon 13.02 THz (300 K, inelastic neutron scattering).", "Measured on BaO (Fm-3m): zone-centre LO phonon 440 cm⁻¹.", "Measured on BaO (cubic, Fm-3m): zone-centre LO phonon 425 cm⁻¹."], "structure": {"cell": {"a": 4.519, "c": 5.552}, "sites": [["Ba", "2c", "1/3", "2/3", 0.25], ["O", "2d", "1/3", "2/3", 0.75]], "relaxed_in": "r²SCAN+rVV10", "starting_structure": "a calculated one from the Materials Project"}, "ground_state": {"method": "r²SCAN+rVV10", "program": "dft", "energy_above_hull_meV_per_atom": 69, "magnetic_order": "none"}, "notes_on_the_results": {"notes": ["By symmetry, the optical modes are 2E2g, seen in Raman spectra alone; A2u + E1u, seen in infrared spectra alone; and 2B1g, seen in neither.", "The Born charges, as means over directions and each element's atoms, are 2.48 for Ba and −2.48 for O.", "The remaining notes are on the crystal's structure and ground state.", "The crystal's relaxation began in space group P6_3mc with 4 atoms in the primitive cell, and ended within 0.03 Å of the higher symmetry of space group P6_3/mmc.", "The crystal lies 69 meV per atom above another structure of this formula, a measured one (COD 9008599) in space group Fm-3m."]}, "run_times": {"this_property": ["r²SCAN+rVV10 finite-difference Γ-point phonons with their ground state (4 atoms, 180 k-points): 37 s on 4 vCPUs (Intel Xeon).", "r²SCAN DFPT permittivity and Born charges with their ground state (4 atoms, 180 k-points, further k-points of its own for the field's response): 15 s on 4 vCPUs (AMD EPYC).", "Together these used 3.5 vCPU-minutes."]}}